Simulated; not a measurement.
{"formula": "MgCu4ZnGa2", "space_group": "P4/mmm", "property": "electric field gradients and quadrupole couplings", "method": {"name": "r²SCAN", "program": "dft", "known_error": "In our tests on 74 crystals, 83 quadrupole couplings of various elements lay typically 10% from the measured ones, and within 25% four times in five, though small ones can be far off."}, "notes": ["The gradients are for atoms at rest. Vzz is the tensor's principal value of largest size. A coupling is the size of eQVzz/h, for the isotope's tabulated quadrupole moment Q (Stone, IAEA, INDC(NDS)-0833, 2021). A site's number counts its element's sites in the structure's order."], "caution": "Some of these results are doubtful; see the notes after them.", "structure": {"cell": {"a": 4.203, "c": 6.004}, "sites": [["Mg", "1a", 0, 0, 0], ["Cu", "4i", 0, 0.5, 0.2628], ["Zn", "1d", 0.5, 0.5, 0.5], ["Ga", "1b", 0, 0, 0.5], ["Ga", "1c", 0.5, 0.5, 0]], "relaxed_in": "r²SCAN", "starting_structure": "a calculated one from the Open Quantum Materials Database"}, "values": {"sites": {"Mg": {"Vzz_1e21_V_per_m2": -0.24, "asymmetry": 0.0, "isotope": "25Mg", "quadrupole_coupling_size_MHz": 1.16, "highest_NQR_line_MHz": 0.349}, "Cu": {"Vzz_1e21_V_per_m2": -0.07, "asymmetry": 0.56, "Vzz_axis": "at right angles to c", "isotope": "63Cu", "quadrupole_coupling_size_MHz": 0.393, "highest_NQR_line_MHz": 0.206}, "Zn": {"Vzz_1e21_V_per_m2": 0.79, "asymmetry": 0.0, "isotope": "67Zn", "quadrupole_coupling_size_MHz": 2.32, "highest_NQR_line_MHz": 0.696}, "Ga1": {"Vzz_1e21_V_per_m2": -2.22, "asymmetry": 0.0, "isotope": "69Ga", "quadrupole_coupling_size_MHz": 9.17, "highest_NQR_line_MHz": 4.58}, "Ga2": {"Vzz_1e21_V_per_m2": 2.09, "asymmetry": 0.0, "isotope": "69Ga", "quadrupole_coupling_size_MHz": 8.63, "highest_NQR_line_MHz": 4.32}}}, "ground_state": {"method": "r²SCAN", "program": "dft", "energy_above_hull_meV_per_atom": 66, "magnetic_order": "none"}, "notes_on_the_results": {"notes": ["At Cu, a coarser mesh of k-points changes the gradient by 16%.", "By Löwdin's projections, Cu's d orbitals hold 9.78 electrons, and dxy + dx²−y² − (dxz + dyz)/2 − dz² is 0.00, with z along the axis of Vzz. These counts move charge from anions to cations, so they compare only between sites with like neighbours, and to about 0.03 electron. A positive imbalance makes Vzz more positive, but uneven p orbitals, which aren't counted, often outweigh it.", "At Mg, Zn, Ga1 and Ga2, a coarser mesh of k-points may change the gradient by up to a quarter, or by 0.04 × 10²¹ V/m² where it is small."]}, "run_times": {"this_property": ["r²SCAN single point with electric field gradients (8 atoms, 3,600 k-points): 17 s on 16 vCPUs (AMD EPYC).", "r²SCAN single point with electric field gradients (8 atoms, 1,694 k-points): 35 s on 4 vCPUs (AMD EPYC).", "r²SCAN single point (8 atoms, 810 k-points): 27 s on 4 vCPUs (AMD EPYC).", "Together these used 8.7 vCPU-minutes."]}}